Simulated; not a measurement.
{"formula": "Y2CuAg", "space_group": "Fm-3m", "property": "optical response and colour of a metal", "method": {"name": "r²SCAN", "program": "dft", "known_error": "In our tests on 21 metals, its reflectance near 633 nm missed the measured one by 4 percentage points in the median, but by 19 to 28 in copper, TiN and AuAl₂, and in an earlier test by 38 in VN."}, "notes": ["The spectrum is that of independent particles, without local fields or spin–orbit coupling. The free electrons' damping isn't calculated, but taken as 0.1 eV. The transitions between bands are smeared by 0.1 eV, and their lifetimes, which would smooth peaks and dips, are left out.", "A reflectance is a flat surface's at normal incidence, and the colour is that of its mirror reflection in daylight. They and ε are means over polarisations. The film is free-standing and has that mean ε, and the sunlight is AM1.5G. The sphere is far smaller than the wavelength, and a value for a range is a mean over photon energy.", "r²SCAN puts the filled d bands of Cu and Ag too high, so any transitions from them begin too low, in a true metal by some tenths of an eV.", "The lowest plasmon is taken as the first energy at which ε₁ rises through zero with an ε₂ under 2, or under 5 if that zero is sharp. The strongest peak of energy loss can lie far higher. Over 8 eV ε₁ often grazes zero, so the plasmon can be many eV wide, and another zero could have counted. Its energy hasn't been tested against measurement."], "structure": {"cell": {"a": 7.101}, "sites": [["Y", "8c", 0.25, 0.25, 0.25], ["Cu", "4a", 0, 0, 0], ["Ag", "4b", 0.5, 0.5, 0.5]], "relaxed_in": "r²SCAN", "starting_structure": "a calculated one from the Alexandria database"}, "values": {"unscreened_plasma_energy_of_free_electrons_eV": 5.1, "lowest_plasmon_eV": 11.75, "interband_onset_eV": null, "reflectance_percent": {"450 nm": 33, "550 nm": 38, "633 nm": 49, "650 nm": 53}, "permittivity_at_633_nm": {"ε1": -3.2, "ε2": 6.0}, "interband_ε2": {"0.5 eV": 50, "0.75 eV": 51, "1 eV": 29, "1.25 eV": 10, "1.5 eV": 6.3, "2 eV": 5.8, "3 eV": 6.1, "5 eV": 6.4}, "plasmonic_quality_−ε1/ε2_at_633_nm": 0.53, "colour_CIELAB": {"L*": 69, "a*": 5, "b*": 8, "C*": 9}, "sunlight_absorbed_by_an_opaque_piece_percent": 39, "daylight_through_a_10_nm_film_percent": 52, "absorption_of_a_small_sphere_in_water_um2_per_um3": {"400 to 700 nm": 32, "700 to 1350 nm": 7.1}, "mean_interband_ε2_from_800_to_2500_nm": 29}, "ground_state": {"method": "r²SCAN", "program": "dft", "energy_above_hull_meV_per_atom": 29, "magnetic_order": "none"}, "notes_on_the_results": {"notes": ["The mean ε₁ first rises through zero at 2.58 eV, but with an ε₂ of 6.9 that is too damped to count as a plasmon. The lowest zero that is sharp, or has little loss, is the plasmon at 11.75 eV.", "Up to 8 eV, the mean ε₂ of the transitions between bands has local peaks of 53 at 0.6 eV, 10 at 4.4 eV and 7.4 at 6.0 eV. It is already over 1 at 0.3 eV, the lowest energy that is looked at, so no onset is given. A clear window, in which it stays under 1 just above the plasmon, is looked for only where the plasmon lies under 5 eV.", "Between 0.5 and 5 eV, a small sphere of it in water absorbs with its most prominent peak at 1.96 eV, where its cross-section for each volume is 35 μm² per μm³ and ε is −3.2 + 6.0i. By 5 eV that cross-section has risen further, to 81. The sphere's plasmon needs ε₁ near −3.5 and a small ε₂.", "The remaining notes are on the crystal's structure and ground state.", "Another structure of this formula, one built by analogy with a form of Tb₂CuAg, in space group P4/mmm, lies 18 meV per atom below the crystal."]}, "run_times": {"this_property": ["r²SCAN single point with independent-particle optics (4 atoms, 9×9×9 k-mesh, 67 bands, k·p interpolation between the k-points): 33 s on 4 vCPUs (Intel Xeon)."]}}